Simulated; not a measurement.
{"formula": "Hf2Ti4Al3N3", "space_group": "C2/c", "property": "Bader charges", "method": {"name": "r²SCAN, with Bader's analysis of the density", "program": "our DFT code", "known_error": "In our tests on over 100 crystals, our DFT code's and VASP's mean charges of an element differed by 0.01 e in the median, and by about 0.3 e at most, in perchlorates, where our DFT code's match a calculation with all the electrons."}, "notes": ["A Bader charge is not an oxidation state: in a salt it's usually smaller, and in an alloy it also counts how the atoms share the space.", "Our own script averages the atoms' charges, and gives any maximum of the density on a bond between two like atoms of a non-metal or metalloid to those atoms.", "Electrons between the atoms, as in an electride, count as an atom's unless the density has a maximum there.", "The values leave out spin–orbit coupling."], "values": {"mean_charges_e": {"Hf": 1.48, "Ti": 1.36, "Al": -0.89, "N": -1.91}, "mean_basin_volumes_Å3": {"Hf": 14.9, "Ti": 9.9, "Al": 20.3, "N": 11.4}}, "structure": {"cell": {"a": 9.169, "b": 5.292, "c": 13.933, "beta": 102.78}, "sites": [["Hf", "8f", 0.0467, 0.0819, 0.8955], ["Ti", "8f", 0.1105, 0.4135, 0.0803], ["Ti", "8f", 0.2249, 0.4185, 0.4198], ["Al", "4e", 0, 0.4858, 0.25], ["Al", "8f", 0.2156, 0.132, 0.2506], ["N", "4c", 0.25, 0.25, 0], ["N", "8f", 0.0826, 0.2476, 0.4999]], "relaxed_in": "r²SCAN", "starting_structure": "a calculated one from the Open Quantum Materials Database"}, "ground_state": {"method": "r²SCAN", "program": "our DFT code", "energy_above_hull_meV_per_atom": 2, "magnetic_order": "none"}, "run_times": {"this_property": ["Our DFT code, r²SCAN single point with Bader charges (24 atoms, 288 k-points): 24 s on 16 vCPUs (AMD EPYC)."]}}